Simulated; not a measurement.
{"formula": "Fe2RuGa", "space_group": "P4/mmm", "property": "plasma frequency and Fermi velocity", "method": {"name": "r²SCAN", "program": "The DFT code and BoltzTraP2 26.3.1", "known_error": "In our tests on 28 metals, its plasma frequencies missed the measured ones by 13% in the median and were mostly too high, most of all in the magnets Fe and FeSn, at 1.7 and 2.6 times the measured."}, "notes": ["BoltzTraP2 interpolated the bands from 336 irreducible k-points. The sums over the Fermi surface are at 300 K, without spin–orbit coupling. The plasma frequency is Drude's, unscreened. All electrons are taken to have one mean free path λ, which isn't calculated. Correlations that make electrons heavier are left out.", "These are the figures of the magnetic order that is given, and can change much with that order.", "The remaining notes are on the crystal's structure and ground state.", "r²SCAN puts the magnetic metals Cr, Fe and Co too low in energy beside many of their compounds, so one that has been made can seem unstable, most of all where that element is among its competing phases.", "r²SCAN can give a metal moments that are too large, or that the real one lacks, and can choose the wrong order."], "caution": "The crystal's structure or ground state is in some doubt; see the notes after the results.", "values": {"plasma_frequency_eV": 4.72, "rms_fermi_velocity_1e5_m_per_s": 4.88, "resistivity_times_mean_free_path_1e-16_ohm_m2": 11.8, "lowest_plasma_frequency_eV": 4.0, "highest_plasma_frequency_eV": 5.04, "resistivity_times_mean_free_path_along_best_axis_1e-16_ohm_m2": 10.6, "resistivity_times_mean_free_path_along_worst_axis_1e-16_ohm_m2": 15.1, "spin_polarisation_of_current_percent": 34}, "structure": {"cell": {"a": 3.646, "c": 3.917}, "sites": [["Fe", "2e", 0, 0.5, 0.5], ["Ru", "1a", 0, 0, 0], ["Ga", "1c", 0.5, 0.5, 0]], "relaxed_in": "r²SCAN", "starting_structure": "a calculated one from the Alexandria database"}, "ground_state": {"method": "r²SCAN", "program": "dft", "energy_above_hull_meV_per_atom": 46, "magnetic_order": "ferromagnetic"}, "notes_on_the_results": {"notes": ["The plasma frequency is 5.04 eV in the ab plane and 4.00 along c, with a root mean square of 4.72.", "The resistivity times λ is 10.6 × 10⁻¹⁶ Ω m² in the ab plane and 15.1 along c, with a harmonic mean of 11.8.", "The mean plasma frequency is 3.86 eV for the majority spin and 2.72 eV for the minority spin, which add in squares. In these sums the two spins have 0.21 and 0.26 states per eV and atom, with root-mean-square velocities of 5.98 and 3.77 × 10⁵ m/s. With one relaxation time, the current's spin polarisation is 34%, in favour of the majority spin.", "The remaining notes are on the crystal's structure and ground state.", "The ground state leaves out spin–orbit coupling, which is strong on Ru, and can change or remove the moments, and with them the order and any gap."]}, "run_times": {"this_property": ["r²SCAN single point with band energies (4 atoms, 3,888 k-points, bands at 135 k-points, spin-polarised): 35 s on 4 vCPUs (Intel Xeon).", "r²SCAN single point with band energies, 2 runs (4 atoms, 3,888 k-points, spin-polarised): 15 s (bands at 320 k-points) and 17 s (bands at 336 k-points) on 16 vCPUs (Intel Xeon).", "BoltzTraP2, band interpolation and Boltzmann transport, 2 runs (4 atoms, 8 bands): 10 s (336 irreducible k-points) and 11 s (135 irreducible k-points) on 4 vCPUs (AMD EPYC).", "Together these used 12 vCPU-minutes."]}}